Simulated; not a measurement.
{"formula": "LaMg3", "space_group": "Fm-3m", "property": "electron–phonon coupling and superconductivity", "method": {"name": "Harmonic phonons and their coupling to the electrons by linear response in r²SCAN, without spin–orbit coupling, and then the isotropic Eliashberg equations, with an assumed μ* of 0.13, the conventional value (arXiv:cond-mat/9604124), which we take at the phonons' root mean square energy", "program": "dft", "known_error": "In our tests on 39 superconductors it gave 0.3 to 5.5 times the measured transition temperature, and typically 1.3 times, on 20 its λ was typically 1.5 times the value inferred from experiment, and a few metals that hardly superconduct, or don't, got transitions of up to 12 K."}, "notes": ["The mesh of phonons stands for a supercell 13 Å wide. The electrons' smearing of 0.4 eV, with which the phonons were calculated, can hide a weak charge-density wave. For the sums over the Fermi surface, the phonons and their coupling were interpolated onto a much denser mesh.", "A transition temperature of zero means that none was found down to 0.1 K."], "caution": "The crystal's structure or ground state is in some doubt; see the notes after the results.", "structure": {"cell": {"a": 7.501}, "sites": [["La", "4a", 0, 0, 0], ["Mg", "4b", 0.5, 0.5, 0.5], ["Mg", "8c", 0.25, 0.25, 0.25]], "relaxed_in": "r²SCAN", "starting_structure": "a measured one from the Crystallography Open Database"}, "values": {"electron_phonon_coupling_lambda": 0.29, "lambda_by_the_element_that_moves": {"La": 0.14, "Mg": 0.15}, "three_lowest_branches_share_of_lambda_percent": 54, "most_strongly_coupled_share_of_the_zone_that_gives_half_of_lambda_percent": 44, "superconducting_temperature_K": 0.0, "superconducting_temperature_at_other_mu_star_K": {"0.10": 0, "0.16": 0}, "superconducting_temperature_anisotropic_K": 0.0, "sommerfeld_coefficient_with_phonon_enhancement_mJ_per_K2_per_mol_of_formula_units": 5.7, "states_of_both_spins_at_fermi_level_per_eV_per_atom": 0.47, "plasma_energy_eV": 4.1, "root_mean_square_fermi_speed_1e6_m_per_s": 0.61, "coupling_weighted_logarithmic_mean_phonon_energy_meV": 14, "coupling_weighted_root_mean_square_phonon_energy_meV": 18, "lambda_times_mean_square_phonon_energy_meV2": 90, "phonon_energy_below_which_half_of_lambda_lies_meV": 10, "highest_phonon_energy_meV": 29}, "measured": ["Measured: Sommerfeld coefficient 0.925 mJ/(K²·mol of atoms) (specific heat)."], "ground_state": {"method": "r²SCAN", "program": "dft", "energy_above_hull_meV_per_atom": 0, "magnetic_order": "none"}, "notes_on_the_results": {"notes": ["With an eighth of the points on the mesh for the Fermi surface, λ comes out within 1%. The full mesh's density of states is within 3% of the converged one. The phonons' own mesh wasn't refined. At q = (0.5, 0.5, 0.5) in the reciprocal axes of the cell that is given, where a distortion would double the primitive cell, the phonons are merely interpolated, so an instability there could be missed.", "The remaining notes are on the crystal's structure and ground state.", "Learned potentials relaxed some other structures of this formula and put them higher, and DFT didn't calculate them, so one may still be lower."]}, "run_times": {"this_property": ["r²SCAN single point (4 atoms, 5×5×5 k-mesh): 4 s on 4 vCPUs (AMD EPYC).", "r²SCAN relaxation, 2 runs (4 atoms, 2 steps): 5 s (7×7×7 k-mesh) and 6 s (2,000 k-points) on 4 vCPUs (AMD EPYC).", "r²SCAN DFPT electron–phonon coupling with its ground state, Boltzmann resistivity and Eliashberg equations (4 atoms, 432 k-points, 16-point q-mesh, 8,192-point fine k- and q-mesh): 7.2 min on 16 vCPUs (AMD EPYC).", "Together these used 1.9 vCPU-hours."]}}